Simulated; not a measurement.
{"formula": "Cs3La2BiSe6", "space_group": "C2/m", "property": "refractive index and optical absorption", "method": {"name": "r²SCAN+rVV10 by independent particles, moved to HSE06's gap, without excitons, local fields, phonons or spin–orbit coupling", "program": "dft", "known_error": "In our tests on 54 crystals with direct gaps over 1.2 eV, it missed the refractive index measured below the gap by 3% on average, while Abbe numbers were about a quarter too high, and absorption near the edge was often only half the measured."}, "notes": ["If p, d or f levels of Bi form a band edge, spin–orbit coupling mixes them, which can brighten a weak or forbidden transition, though not one that parity forbids. r²SCAN+rVV10 misplaces the f levels of La, so the transitions from or to them are unreliable.", "The onsets share the error of HSE06's gap. In our tests on 56 compounds of Tl, Pb or Bi, HSE06 without spin–orbit coupling missed the measured gap by 0.5 eV on average, and was usually too wide.", "Coordinates of k are in the reciprocal axes of the conventional cell.", "The remaining notes are on the crystal's structure and ground state.", "Without spin–orbit coupling, the gap in r²SCAN+rVV10 of a compound of Pb, Bi or Po can be far wider than the real one, as it is in PbTe and Bi₂Te₃.", "With spin–orbit coupling a gap in r²SCAN+rVV10 is usually too narrow, so it needn't be nearer the real one than the gap without."], "caution": "Some of these results are doubtful; see the notes after them.", "values": {"refractive_index_at_long_wavelengths": 2.43, "electronic_permittivity": 5.88, "refractive_index_at_589_nm": 2.62, "refractive_index_at_589_nm_by_polarisation": {"perpendicular to the ab plane": 2.5, "along b": 2.68, "along a": 2.69}, "birefringence_at_long_wavelengths": 0.129, "birefringence_at_589_nm": 0.186, "abbe_number": 8.9, "onset_of_direct_absorption_at_1_per_μm_eV": 3.36, "onset_above_band_gap_eV": 0.26, "onset_of_direct_absorption_at_10_per_μm_eV": 3.5, "direct_absorption_at_589_nm_per_μm": 0, "efficiency_of_an_ideal_solar_cell_0.5_μm_thick_by_direct_absorption_percent": 1.8}, "structure": {"cell": {"a": 7.632, "b": 13.22, "c": 8.704, "beta": 107}, "sites": [["Cs", "2a", 0, 0, 0], ["Cs", "4g", 0, 0.3331, 0], ["La", "4h", 0, 0.1667, 0.5], ["Bi", "2d", 0, 0.5, 0.5], ["Se", "4i", 0.2357, 0, 0.6939], ["Se", "8j", 0.2291, 0.3355, 0.6936]], "relaxed_in": "r²SCAN+rVV10", "starting_structure": "a calculated one from the Alexandria database"}, "ground_state": {"method": "r²SCAN+rVV10", "program": "dft", "energy_above_hull_meV_per_atom": 2, "magnetic_order": "none"}, "notes_on_the_results": {"notes": ["Every transition is moved up by 0.44 eV, which makes the least direct gap 3.33 eV, as in HSE06. The band gap in HSE06 is 3.09 eV, and without phonons nothing is absorbed between the two.", "The transition across r²SCAN+rVV10's least direct gap, at a point near k = (0.44, 0.38, −0.47), is weak: its Kane energy 2|p|²/m is 0.16 eV, as a mean over polarisations. The first transition at that point whose mean Kane energy is 1 eV or more lies 0.41 eV higher.", "The polarisations' onsets lie close together: their spread, from where one reaches 1 per μm to where all do, is 0.08 eV.", "Up to 10 eV, the mean ε₂, smoothed by 0.1 eV, has peaks of 12 at 4.2 eV and 6.4 at 7.1 eV.", "Sunlight (AM1.5G) offers 1.4 mA/cm² above the band gap of 3.09 eV, of which a film 500 nm thick on a mirror, with no reflection at its front, absorbs 0.7 by direct transitions. With only the radiative loss of a perfect absorber with that gap, a film's efficiency would be 1.8%.", "Spin–orbit coupling, which is left out, narrows the least direct gap by 0.64 eV, and may move the onsets by as much. The Abbe number would be lower, with the edge so near to blue light. A solar cell's efficiency could be far from this one."]}, "run_times": {"this_property": ["HSE06 single point with band energies (12 atoms, 3×3×3 k-mesh, bands at 7 k-points): 56 s on 16 vCPUs (Intel Xeon).", "r²SCAN+rVV10 single point with independent-particle optics (12 atoms, 45 k-points, 176 bands, k·p interpolation between the k-points): 2.3 min on 4 vCPUs (Intel Xeon).", "r²SCAN+rVV10 single point with independent-particle optics (12 atoms, 45 k-points, 1 k-point for the optics, 53 empty bands): 60 s on 4 vCPUs (Intel Xeon).", "Together these used 28 vCPU-minutes."]}}